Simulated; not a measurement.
{"film": "amorphous In–Zn oxide (In:Zn = 1:3)", "defect": "two H in an oxygen vacancy", "method": "Plane-wave PAW DFT in VASP 6.6.1, with the potentials In_d, Ga_d_GW, Zn, O and H, at 450 eV, in a periodic amorphous cell of about 72 metal atoms, made self-consistent at the one k-point (¼, ¼, ¼). Each run begins with a rough one in PBEsol, which in a charged cell gives a BRMIX warning, as it starts from neutral atoms. Every run is a single point at a structure that r²SCAN relaxed in our DFT code, in a cell that a learned potential had quenched. A defect's structure is a minimum from a search about one site. It needn't be the lowest there, nor its charge the stable one. The cell has one defect for about 100 O, and a uniform background cancels any charge. Its O are matched to the perfect film's by the least movement, which also names any vacant site, and a distance from the defect is from the nearest of that site and its H. r²SCAN and LAK are meta-GGAs, and HSE06 is a screened hybrid. A shift is a core electron's binding energy, as XPS sees it, less its element's mean in the perfect cell. An initial-state shift has no hole, and is that of the depth of r²SCAN's 1s level, for the metals too. A shift with the hole comes from the cost in total energy of taking an electron from one atom's O 1s, In 3d, Ga 2p or Zn 2p shell and out of the cell, while the valence electrons relax, without spin, and the atoms and the other core electrons are held. That cost less the 1s level's depth is set against its mean over eight O, or two atoms of that metal, drawn at random from the perfect cell, and the difference is added to the initial-state shift. A defect's cell is aligned with the perfect one on the levels of the half of the atoms that lie furthest from the defect. The atoms described are any hydroxyl's O, the nearest metal to any H on metal and, where electrons are trapped, the nearby metal or pair of metals whose spheres gain most s electrons in r²SCAN. Beside an H, those must also match the metals that hold the electrons in our DFT code. If that leaves no O or no metal, the most changed one is added, which is that within 4 Å whose 1s level the defect moves most, up or down. In, Ga and Zn count as bonded to O within 2.65, 2.35 and 2.5 Å, and to H within 2.45, 2.2 and 2.25, and H to O within 1.3.", "film's_making": "The film is modelled by 7 cubic, periodic and stoichiometric cells of 153 atoms, with no surface and no hydrogen of their own. A learned potential cooled each from a melt, at 30 K/ps from 1,900 to 700 K, at no pressure. Most compositions were cooled more slowly, but those like this one then tend to crystallise. 3 more of this film's cells were dropped for beginning to crystallise. r²SCAN relaxed the cells to zero pressure, though a cube keeps a shear stress of about 1 GPa, and aged them: it put a vacancy (neutral, and +2) or a proton at each O, or a hydride beside each metal atom, relaxed, undid that and relaxed again, and kept any form that was over 0.04 eV lower with no O–O or metal–metal bond. A wider search can still find lower ones. A sputtered or ALD film isn't made so, and its structure may differ.", "known_errors": "An initial-state shift can have the wrong sign beside a defect: in our first 450 or so defects, r²SCAN's hole added 0.4 to 1.0 eV at a hydroxyl, and took 0.3 to 1.0 eV from a metal with trapped electrons, 0.2 ± 0.1 from a hydride's metal and 0.1 ± 0.2 from an O beside a vacancy. Beside a charged defect that was alone, with no free carriers, the shifts would be roughly 0.2 eV higher for each positive charge and lower for each negative one, which can be 100% of them, and that isn't added. The few drawn atoms leave the zero of the shifts with a hole unsure by about 0.04 eV, or 8% of a shift of 0.5 eV. In five defects' cells, a cutoff of 600 eV or four k-points moved r²SCAN's shifts by at most 0.01 eV, or 2% of their mean size. Between gases, such shifts were within about 5% of those of PySCF with all electrons, though each metal had only two or three gases. No larger cell was tried, and no second code has repeated a film.", "lab_check": "Against hydroxyls' measured O 1s shifts in eight crystalline hydroxides and oxyhydroxides, r²SCAN's were 14% (0.16 eV) off on average, mostly too small, which passes our bar of 25%. LAK's and HSE06's were 12% off. In amorphous InGaZnO₄, ZnGa₂O₄ and ZnAl₂O₄, seven separations of O 1s from a metal's line, less the same in that metal's own oxide, were 92% (0.23 eV) off in r²SCAN, which misses that bar, though the sources themselves scatter by 0.1 to 0.3 eV. The shifts of metal–metal bonds in GaSe and InSe had the right sign and were 33% too small, but are too few for a test. No shift at a vacancy or a hydride was checked.", "series": "XPS shifts: pairs of H in oxygen vacancies in amorphous In–Zn oxide (In:Zn = 1:3)", "cell": {"name": "cell 7, site 131", "atoms_with_no_defect": "In18 Zn54 O81", "side_Å": 12.42, "film's_density_g/cm³": 6.03}, "charge": "+2", "hydrogen_is": "one H on metal and a hydroxyl", "metals_about_the_vacant_site_in_the_perfect_film": "InZn3", "atoms_within_4_Å_of_the_defect_or_described_below,_by_their_numbers_in_this_cell,_xyz_in_Å": "the vacant site: 0.58 -0.11 0.28; H 152: 0.00 0.00 0.00; H 153: 0.68 -0.36 2.82; O 86: 1.16 -0.94 2.21; In 13: -0.43 -1.60 0.74; Zn 53: -0.46 1.69 0.84; Zn 40: 1.29 -0.37 -1.74; O 81: 2.41 0.69 -0.56; Zn 65: 2.70 0.14 1.23; O 150: -1.09 1.15 2.60; Zn 60: -1.63 -0.54 3.58; O 140: -0.38 -1.27 4.90; O 103: -1.55 2.01 -0.73; In 15: 2.63 -2.23 3.25; O 73: -2.25 -1.53 -0.44; O 122: -1.58 -2.14 2.41; O 127: 2.81 -0.82 4.76; In 1: 1.20 0.06 5.72; Zn 35: 1.83 2.37 3.23; O 115: 1.15 2.79 0.81; O 131: 0.41 -2.12 -2.12; Zn 42: -2.80 0.40 -1.11; O 137: 0.69 1.31 -2.67; O 74: 0.82 2.02 4.81; O 106: 3.27 1.59 2.35; In 6: 1.68 2.62 -1.21; In 11: -0.52 -3.32 3.84; Zn 58: -1.55 -2.07 -2.24; O 112: 0.25 -3.53 0.40; O 111: 3.63 -1.55 1.37; Zn 43: -0.93 2.59 3.99; O 101: -2.18 -0.31 -2.92; O 90: 1.47 -3.59 4.59; O 125: 2.92 -0.92 -2.72; O 96: -3.70 1.03 0.65; Zn 50: -0.71 0.56 -3.82; Zn 71: 4.14 0.32 -1.42", "atoms": [{"line": "O 1s of atom 86", "is": "a hydroxyl's O", "neighbours_(and_how_many_O_each_metal_has)": "Zn at 2.12 Å (4 O), In at 2.21 Å (6 O), In at 2.27 Å (4 O); H at 0.969 Å", "from_the_defect_Å": 0.97, "in_the_perfect_film": "In at 2.03 Å (6 O), In at 2.07 Å (5 O), In at 2.10 Å (6 O)", "moved_from_there_Å": 1.18, "initial-state_shift_in_r²SCAN_eV": 1.31, "of_which_the_change_from_the_perfect_film_eV": 2.11, "shift_with_the_hole_eV": {"r²SCAN": 2.0, "LAK": 2.2, "HSE06": 2.04}}, {"line": "In 3d of atom 13", "is": "the nearest metal to an H on metal", "neighbours": "O at 2.08, 2.10, 2.17 and 2.27 Å; H at 1.81 Å; nearest metal Zn at 3.22 Å", "from_the_defect_Å": 1.81, "in_the_perfect_film": "O at 2.06, 2.07, 2.09, 2.16 and 2.19 Å; nearest metal Zn at 3.17 Å", "moved_from_there_Å": 0.25, "initial-state_shift_in_r²SCAN_eV": 0.46, "of_which_the_change_from_the_perfect_film_eV": 0.99, "shift_with_the_hole_eV": {"r²SCAN": 0.33, "LAK": 0.32, "HSE06": 0.34}}], "other_atoms_within_4_Å": {"columns": "the atom (and its neighbours), its distance from the defect in Å, its initial-state shift in r²SCAN, and the change in that from the perfect film, in eV", "rows": ["Zn 53 (3 O and 1 H, was 4 O) 1.94 0.64 0.80", "Zn 40 (4 O and 1 H, was 5 O) 2.16 0.05 0.41", "O 81 (InZn3) 2.17 -0.04 0.54", "Zn 65 (4 O) 2.34 -0.06 0.14", "O 150 (Zn4) 2.34 0.31 0.22", "Zn 60 (4 O) 2.43 0.10 0.33", "O 140 (In3Zn) 2.50 0.23 0.30", "O 103 (InZn3) 2.64 0.09 -0.34", "In 15 (6 O) 2.73 -0.12 0.58", "O 73 (In2Zn2) 2.76 0.51 0.34", "O 122 (In2Zn, was In3Zn) 2.91 0.17 0.53", "O 127 (In3) 2.91 -0.23 0.09", "In 1 (5 O) 2.98 0.43 0.02", "Zn 35 (3 O, was 4 O) 3.00 0.79 0.04", "O 115 (InZn2, was InZn3) 3.00 0.10 0.17", "O 131 (Zn4) 3.02 0.34 0.34", "Zn 42 (5 O) 3.04 -0.10 0.05", "O 137 (InZn3, was InZn4) 3.06 0.04 -0.11", "O 74 (In2Zn2) 3.11 0.53 0.01", "O 106 (Zn4) 3.28 0.21 0.03", "In 6 (5 O) 3.29 0.27 0.13", "In 11 (5 O, was 6 O) 3.35 0.41 0.39", "Zn 58 (4 O) 3.42 0.03 0.20", "O 112 (InZn3) 3.44 0.17 0.35", "O 111 (InZn3) 3.50 -0.02 -0.11", "Zn 43 (4 O) 3.56 0.23 0.09", "O 101 (Zn4) 3.66 0.12 0.09", "O 90 (In3, was In3Zn) 3.76 -0.07 0.40", "O 125 (Zn4) 3.89 -0.70 -0.11", "O 96 (In2Zn2, was InZn2) 3.90 -0.32 0.00", "Zn 50 (4 O) 3.93 0.15 -0.07", "Zn 71 (5 O, was 4 O) 3.96 -0.28 -0.11"]}, "initial-state_shifts_in_r²SCAN_of_the_cell's_79_O_other_than_a_hydroxyl's": {"mean_change_from_the_perfect_film_of_the_18_within_4_Å_eV": 0.15, "greatest_eV": {"here": 0.72, "at_the_same_sites_in_the_perfect_film": 0.6}, "number_over_+0.8_eV": {"here": 0, "at_the_same_sites_in_the_perfect_film": 0}}, "rough_addition_to_the_shifts_beside_the_defect_if_it_were_alone,_with_no_background_or_free_carriers,_as_a_point_charge_in_the_film's_calculated_static_permittivity_eV": 0.41, "mean_seconds_for_one_hole_on_16_vCPUs,_with_the_last_two_starting_from_r²SCAN's_orbitals": {"the start in PBEsol": 197, "r²SCAN": 295, "LAK": 452, "HSE06": 1985}, "run_times": ["r²SCAN ground state, with core levels and field gradients, in VASP, 2 runs (153 to 154 atoms): 355 to 544 s each on 16 vCPUs (AMD EPYC, Intel Xeon).", "single points with a core hole in r²SCAN, then LAK, then HSE06, in VASP, 2 runs (154 atoms): 2,629 to 3,233 s each on 16 vCPUs (AMD EPYC).", "LAK ground state, with core levels and field gradients, in VASP (154 atoms): 556 s on 16 vCPUs (AMD EPYC).", "HSE06 ground state, with core levels and field gradients, in VASP (154 atoms): 1,845 s on 16 vCPUs (AMD EPYC)."]}